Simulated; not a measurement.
{"formula": "Mn2PtSb6", "space_group": "P-31m", "property": "altermagnetism and spin splitting", "method": {"name": "r²SCAN", "program": "dft", "known_error": "Its classing of a given order agreed with a second analysis for all 137 antiferromagnets in our tests, so it is as sure as the calculated order and structure."}, "notes": ["These values belong to the calculated collinear order, which may well not be the real one, and another order would have others.", "The values leave out spin–orbit coupling.", "The remaining notes are on the crystal's structure and ground state.", "r²SCAN can give a metal moments that are too large, or that the real one lacks, and can choose the wrong order."], "values": {"is_altermagnet": false, "largest_spin_moment_within_a_sphere_μB": 3.37}, "structure": {"cell": {"a": 6.813, "c": 5.404}, "sites": [["Mn", "2c", "1/3", "2/3", 0], ["Pt", "1b", 0, 0, 0.5], ["Sb", "6k", 0.3595, 0, 0.283]], "relaxed_in": "r²SCAN", "starting_structure": "a calculated one from the Alexandria database"}, "ground_state": {"method": "r²SCAN", "program": "dft", "energy_above_hull_meV_per_atom": 137, "magnetic_order": "antiferromagnetic"}, "notes_on_the_results": {"notes": ["In the calculated order, spins are parallel out to 3.93 Å, and opposed in all of the Mn–Mn pairs at 5.40 Å and in all at 6.68 Å. The real crystal's pattern can be another.", "It isn't an altermagnet, since a translation takes one spin's atoms to the other's, which makes the two spins' bands the same at every k-point. None of the orders that were searched is one."]}}